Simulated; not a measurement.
{"formula": "ZnSnP14", "space_group": "Pnma", "property": "band gap", "method": {"name": "HSE06, without phonons or spin–orbit coupling, but for the values that name the coupling", "program": "dft", "known_error": "In our tests on 150 semiconductors to which it gave 1 to 4 eV, HSE06 missed the measured gap by 0.3 eV on average, and was up to about 1 eV too narrow in ionic ones."}, "notes": ["Whether the gap is direct is left open, since the calculated cell is nearly 3 copies of a smaller one, whose bands it folds together.", "The change that spin–orbit coupling makes to the gap is from HSE06 made self-consistent with it."], "structure": {"cell": {"a": 12.928, "b": 9.809, "c": 10.717}, "sites": [["Zn", "4c", 0.1728, 0.25, -0.0061], ["Sn", "4c", 0.3252, 0.25, 0.5936], ["P", "4c", 0.0262, 0.25, 0.8453], ["P", "4c", 0.0951, 0.25, 0.3946], ["P", "4c", 0.3168, 0.25, 0.8468], ["P", "4c", 0.4516, 0.25, 0.2228], ["P", "8d", 0.0239, 0.5776, 0.8521], ["P", "8d", 0.0573, 0.0825, 0.7135], ["P", "8d", 0.0874, 0.5773, 0.4101], ["P", "8d", 0.1434, 0.0523, 0.1242], ["P", "8d", 0.1869, 0.0785, 0.3204]], "relaxed_in": "r²SCAN", "starting_structure": "a calculated one from the Materials Project"}, "values": {"band_gap_eV": 1.88, "gap_type": null, "least_direct_gap_eV": null, "band_gap_with_spin_orbit_eV": 1.88}, "measured": ["Measured: band gap 1.6 eV."], "ground_state": {"method": "r²SCAN", "program": "dft", "energy_above_hull_meV_per_atom": 0, "band_gap_eV": 1.43, "band_gap_with_spin_orbit_eV": 1.43, "magnetic_order": "none"}, "run_times": {"this_property": ["HSE06 single point with band energies (64 atoms, 4 k-points, bands at 7 k-points): 83 s on 32 vCPUs (AMD EPYC).", "HSE06 single point (64 atoms, 4 k-points): 49 s on 32 vCPUs (AMD EPYC).", "HSE06+SOC single point (64 atoms, 4 k-points): 5.1 min on 32 vCPUs (AMD EPYC).", "Together these used 3.9 vCPU-hours."]}}